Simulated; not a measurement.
{"formula": "ZrSe3", "space_group": "P2_1/m", "property": "core-level shift in X-ray photoemission", "of": {"line": "Zr 3d", "reference": "zirconium, in space group 194"}, "method": {"name": "r²SCAN without spin–orbit coupling, with a core electron taken out of one atom in a supercell of 32 atoms, and the valence electrons relaxed (ΔSCF). Our own script subtracts the reference crystal's result", "program": "VASP 6.6.1, with our DFT code and pydefect 0.10.1 for a charged supercell's images", "known_error": "In our tests on 31 lines of mostly covalent crystals with a gap and no oxygen or halogen, it missed the measured shifts by 0.3 eV on average, usually too high, and by about 0.9 in diamond, AlN and ZnS, while in ionic oxides most shifts were about 1 eV too high."}, "notes": ["The hole leaves the supercell charged. The screening part includes a correction of +0.24 eV for its periodic images, with the electrons' permittivity of 6.4 to 11.2 that our DFT code gives in r²SCAN.", "Counted from the valence band's top, as the known error's measurements of such crystals are too, a shift tells as much of that top as of the atom's charge. Counted from the Fermi level, as most spectra are, the line would lie higher by up to that top's real distance from the conduction band. The top is r²SCAN's, whose error differs between kinds of state, so a small shift between two crystals with unlike tops may be the functional's.", "A positive shift is a higher binding energy than the reference's. The initial-state part is from the level's depth in the ground state, and the screening part is positive where the hole is screened less well than in the reference. Satellites, vibrations and surfaces are left out.", "The level's depth is from the crystal's own cell, and the screening part from two runs of the supercell with the same settings, with the hole and without. There the hole's atom is a species of its own, and the others may have softer PAW files.", "The reference was calculated at its measured structure."], "caution": "The crystal's structure or ground state is in some doubt; see the notes after the results.", "structure": {"cell": {"a": 5.438, "b": 3.762, "c": 9.494, "beta": 97.56}, "sites": [["Zr", "2e", 0.2144, 0.25, 0.3435], ["Se", "2e", 0.0445, 0.25, 0.8267], ["Se", "2e", 0.6141, 0.25, 0.8326], ["Se", "2e", 0.737, 0.25, 0.4456]], "relaxed_in": "r²SCAN+rVV10", "starting_structure": "a measured one from the Crystallography Open Database"}, "values": {"binding_energy_from_the_valence_band_top_eV": 180.04, "binding_energy_shift_eV": 1.24, "initial_state_part_eV": 0.57, "screening_part_eV": 0.67, "counted_from": "the valence band's top", "reference_counted_from": "the Fermi level"}, "ground_state": {"method": "r²SCAN+rVV10", "program": "our DFT code", "energy_above_hull_meV_per_atom": 0, "magnetic_order": "none"}, "notes_on_the_results": {"notes": ["The remaining notes are on the crystal's structure and ground state.", "At its size, the gap in r²SCAN+rVV10 is typically 20 to 40% too narrow, by our tests, and can be under half the real one."]}, "run_times": {"this_property": ["Our DFT code, r²SCAN DFPT permittivity and Born charges with their ground state (8 atoms, 168 k-points, 840-point k-mesh for the field's response in a reduced basis): 7.8 min on 16 vCPUs (AMD EPYC).", "pydefect, image-charge correction: 2 s on 4 vCPUs (AMD EPYC).", "Its runs, timed or not, include those on its reference."]}}